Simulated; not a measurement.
{"material": "amorphous SiO₂/largely crystalline HfO₂ with an oxide layer of 75% Nb and 25% Ge", "family": "dipole layers between amorphous silica and largely crystalline hafnia", "design": {"dopant": "Ge", "codopant": "Nb", "share": 75}, "added_cations_1e14_per_cm2": {"Ge": 1.81, "Nb": 5.44}, "method": "Learned potentials made this structure. NEP89 quenched the two films, and PET-MAD relaxed them, and then, with every mass set to 25 u, melted the middle of the stack at 5000 K, held it at 3200 K for 4.5 ps, cooled it to 1400 K in 9 ps and then to 100 K, and relaxed it. r²SCAN at 500 eV (PAW, Γ point, dipole correction) then relaxed it for up to 12 steps, towards 0.12 eV/Å. Atoms tagged 0 stayed where the potentials put them, and those tagged 2 moved as one body. The undoped stacks' and crystalline oxides' values were calculated beforehand in the DFT code, with the same PAW files. A threshold shift is the vacuum step of a blank, which is the same stack with a layer of HfO₂, less this stack's.", "check_against_measurements": "This method missed its check: for six elements, differences between mean shifts were 0.32 V off, where 0.25 was allowed and predicting no change gives 0.44. That supports a large change's direction, and not its size. The other quantities are unchecked. No measured shift was compared for Ge. No measured shift was compared for Nb.", "limits": "There is no silicon channel, gate metal or fixed charge, and the layer was put at the interface by hand. The potentials have no explicit long-range electrostatics. PET-MAD's energies favour large dipoles more than r²SCAN's do, so it probably exaggerates differences between layers. The slab's free faces can set its gap. The melt's height is fixed by an assumed volume for each oxide, which the added thickness mostly repeats.", "note": "This is one small glass. Its step scatters from glass to glass by 0.6 to 1.2 V, depending on the layer, so only the mean of many is a prediction. A state's shares are as the DFT code divides it among the atoms, and another division would give other shares.", "zero_of_the_shifts": "The blank only adds HfO₂ to HfO₂, which should shift nothing, yet its vacuum step lies 0.26 ± 0.05 V from that of the stack with no layer, for an unknown cause. So the zero of these shifts is unsure by about that much, and those from the blank were mostly more negative than the measured ones. This layer's mean shift is negative from the blank and positive from the stack with no layer, so the calculation doesn't show which way it moves a threshold.", "threshold_shift_of_all_cells_V": {"mean": -0.16, "standard_error": 0.061, "cells": 126, "mean_from_the_stack_with_no_layer": 0.1}, "r2SCAN": {"vacuum_step_hafnia_less_silica_eV": -2.291, "slab_gap_eV": 2.113, "highest_filled_state_shares": {"Si": 0.05, "O": 0.95, "Hf": 0.0, "Nb": 0.0, "Ge": 0.0}, "lowest_empty_state_shares": {"Si": 0.0, "O": 0.32, "Hf": 0.03, "Nb": 0.64, "Ge": 0.0}, "threshold_shift_V": 1.329, "largest_force_left_eV_per_angstrom": 0.107, "dopants": {"Ge": {"effective_coordination_number": 4.39, "oxygen_bond_angstrom": 1.794, "share_of_its_oxygens_on_Si": 0.44, "share_of_its_oxygens_on_Hf": 0.33}, "Nb": {"effective_coordination_number": 4.43, "oxygen_bond_angstrom": 1.901, "share_of_its_oxygens_on_Si": 0.35, "share_of_its_oxygens_on_Hf": 0.42}}, "Si_O_Si_bridges": 42, "oxygens_on_one_Si": 13, "O_O_bonds": 0}, "structure_from_the_learned_potentials": {"cell_angstrom": [10.5, 10.5, 30.0], "elements": "Si O Si O O Si Si O Si O O O O Si O Si O O O O Si O Si O O Si Si Si O O O O Si O O Si O O O Si O O O Si O Si O O O O O O O Si Si O O O O O O O Si Si Si O Si O O Si O O Hf Hf Hf Hf Hf O O O Hf Hf O Hf Hf O O O O O O Hf O O O O O O Hf Hf O Hf O O O O O O Hf O O O Hf O Hf O Hf Hf O O O O O Hf O Hf O O O O O Hf Hf O Hf Hf O O O O O O O O O Nb O O O O O Nb Nb O O O Ge O O Nb Nb O O O Nb O O Ge O O O", "tags": "111100101001000000000101111000010101001010100010101100110001111111110011222122222111221121121212111112121112121222121121221212121221122121112122111111111111111111111111111", "positions_angstrom": [[7.023, 4.743, 9.308], [8.177, 4.41, 10.362], [2.592, 10.081, 14.929], [3.419, 9.372, 13.749], [0.617, 8.298, 5.954], [5.634, 7.336, 8.634], [6.74, 2.626, 13.234], [6.863, 6.361, 9.084], [7.96, 7.794, 13.486], [8.092, 10.269, 8.03], [0.619, 5.64, 6.089], [4.662, 7.921, 9.77], [3.835, 1.949, 5.463], [0.667, 4.243, 6.92], [4.625, 6.351, 7.808], [8.202, 0.136, 6.436], [4.425, 3.103, 7.705], [7.179, 9.641, 5.624], [0.771, 4.534, 8.518], [8.822, 2.155, 8.664], [4.677, 1.736, 8.543], [5.539, 3.176, 14.268], [8.435, 2.931, 7.297], [2.201, 8.903, 10.09], [7.817, 3.756, 12.919], [4.224, 4.084, 13.716], [4.926, 3.057, 10.985], [1.352, 7.004, 6.55], [7.817, 1.752, 6.313], [5.42, 7.312, 5.462], [9.778, 3.491, 6.597], [10.074, 8.517, 10.316], [3.579, 0.453, 6.106], [8.343, 7.553, 11.949], [2.006, 3.444, 6.487], [3.184, 7.65, 10.402], [9.753, 10.49, 5.955], [1.272, 7.04, 8.183], [3.662, 7.49, 11.947], [5.799, 8.831, 6.028], [5.828, 2.996, 18.46], [2.869, 7.014, 6.001], [9.799, 2.733, 11.537], [7.788, 0.97, 9.078], [6.238, 1.427, 8.867], [0.658, 9.84, 6.451], [5.66, 4.154, 10.027], [2.009, 0.063, 5.897], [10.292, 6.128, 10.146], [0.725, 9.852, 8.06], [8.256, 0.689, 10.61], [9.712, 0.432, 12.799], [3.978, 0.544, 7.684], [3.627, 3.347, 6.309], [9.876, 7.105, 11.392], [0.431, 0.474, 10.425], [5.976, 8.555, 7.621], [4.214, 4.76, 5.71], [7.401, 4.099, 7.82], [4.572, 5.642, 13.847], [0.595, 7.614, 12.417], [4.079, 2.052, 10.032], [8.949, 4.15, 11.777], [1.103, 5.911, 9.305], [9.712, 1.124, 11.273], [2.995, 3.66, 14.684], [0.695, 9.495, 9.7], [3.994, 3.727, 12.148], [4.566, 9.791, 5.546], [4.319, 6.324, 6.206], [9.3, 10.491, 15.92], [2.491, 6.18, 10.127], [6.711, 4.443, 23.006], [9.298, 2.69, 24.105], [4.048, 9.692, 24.097], [2.371, 4.427, 18.915], [9.3, 9.69, 24.102], [8.152, 0.944, 24.53], [5.302, 6.191, 22.522], [2.58, 6.192, 22.717], [1.464, 4.443, 23.009], [5.51, 6.295, 20.316], [0.845, 2.956, 18.752], [10.222, 2.943, 20.477], [9.298, 6.189, 24.104], [5.342, 4.446, 24.481], [1.288, 7.912, 20.879], [1.146, 6.17, 19.034], [0.092, 7.945, 24.471], [4.049, 7.978, 20.702], [9.547, 9.945, 18.752], [1.465, 7.944, 23.001], [4.058, 0.63, 19.696], [8.15, 4.443, 24.533], [5.71, 1.088, 16.469], [0.091, 4.438, 24.478], [4.306, 8.691, 18.37], [9.616, 7.707, 17.48], [2.71, 7.75, 19.226], [2.288, 1.236, 18.971], [1.64, 9.631, 19.015], [6.714, 7.938, 23.002], [3.162, 2.639, 17.417], [2.577, 2.695, 22.721], [6.358, 0.925, 20.903], [6.044, 4.393, 20.856], [3.314, 2.981, 19.966], [0.053, 2.685, 22.523], [5.25, 2.54, 20.373], [7.832, 6.189, 22.711], [6.604, 8.04, 20.864], [5.299, 2.701, 22.521], [6.715, 0.943, 23.003], [2.577, 9.694, 22.709], [0.279, 9.567, 17.175], [5.341, 0.944, 24.47], [0.093, 9.533, 20.386], [5.318, 9.61, 20.273], [8.151, 7.936, 24.53], [1.224, 4.432, 20.851], [7.827, 2.695, 22.716], [2.901, 7.947, 24.528], [6.904, 6.436, 18.938], [4.048, 2.694, 24.107], [3.789, 5.873, 19.188], [1.462, 0.943, 23.003], [3.499, 9.995, 16.244], [2.901, 0.941, 24.528], [1.648, 7.813, 17.192], [0.05, 9.694, 22.517], [5.342, 7.943, 24.474], [7.908, 8.101, 18.666], [5.328, 9.455, 16.882], [2.901, 4.446, 24.538], [4.05, 6.194, 24.107], [10.262, 6.14, 20.529], [5.3, 9.689, 22.514], [6.591, 9.672, 18.625], [6.928, 7.964, 16.756], [9.123, 4.566, 20.603], [0.057, 6.188, 22.524], [1.109, 9.27, 15.033], [0.091, 0.938, 24.477], [7.824, 9.69, 22.72], [7.251, 6.587, 14.29], [9.437, 3.165, 17.419], [9.659, 5.477, 12.309], [7.428, 1.412, 14.047], [10.493, 6.365, 15.186], [0.137, 2.876, 15.929], [8.938, 2.336, 19.002], [5.961, 2.919, 16.667], [0.503, 6.303, 16.954], [9.324, 8.406, 14.228], [1.754, 4.814, 16.955], [2.217, 6.969, 14.399], [0.54, 7.714, 14.134], [1.307, 0.858, 17.174], [5.896, 5.001, 16.347], [8.606, 10.443, 14.22], [3.811, 7.453, 13.773], [4.929, 7.77, 15.436], [9.268, 7.866, 20.285], [2.213, 1.148, 14.676], [2.0, 2.57, 15.92], [0.951, 1.018, 20.69], [7.823, 2.959, 16.46], [6.283, 6.599, 15.778], [6.006, 2.188, 11.862], [7.156, 9.221, 13.736], [9.568, 4.966, 17.684]]}, "structure_after_r2SCAN": {"cell_angstrom": [10.5, 10.5, 30.0], "elements": "Si O Si O O Si Si O Si O O O O Si O Si O O O O Si O Si O O Si Si Si O O O O Si O O Si O O O Si O O O Si O Si O O O O O O O Si Si O O O O O O O Si Si Si O Si O O Si O O Hf Hf Hf Hf Hf O O O Hf Hf O Hf Hf O O O O O O Hf O O O O O O Hf Hf O Hf O O O O O O Hf O O O Hf O Hf O Hf Hf O O O O O Hf O Hf O O O O O Hf Hf O Hf Hf O O O O O O O O O Nb O O O O O Nb Nb O O O Ge O O Nb Nb O O O Nb O O Ge O O O", "tags": "111100101001000000000101111000010101001010100010101100110001111111110011222122222111221121121212111112121112121222121121221212121221122121112122111111111111111111111111111", "positions_angstrom": [[7.024, 4.749, 9.298], [8.172, 4.431, 10.362], [2.596, 10.206, 14.895], [3.439, 9.492, 13.731], [0.617, 8.298, 5.954], [5.634, 7.336, 8.634], [6.735, 2.705, 13.22], [6.863, 6.361, 9.084], [7.974, 7.872, 13.462], [8.092, 10.269, 8.03], [0.619, 5.64, 6.089], [4.656, 7.915, 9.772], [3.835, 1.949, 5.463], [0.667, 4.243, 6.92], [4.625, 6.351, 7.808], [8.202, 0.136, 6.436], [4.425, 3.103, 7.705], [7.179, 9.641, 5.624], [0.771, 4.534, 8.518], [8.822, 2.155, 8.664], [4.677, 1.736, 8.543], [5.548, 3.3, 14.249], [8.435, 2.931, 7.297], [2.188, 8.917, 10.074], [7.845, 3.804, 12.922], [4.236, 4.203, 13.683], [4.914, 3.098, 10.969], [1.352, 7.004, 6.55], [7.817, 1.752, 6.313], [5.42, 7.312, 5.462], [9.778, 3.491, 6.597], [10.059, 8.552, 10.309], [3.579, 0.453, 6.106], [8.35, 7.575, 11.937], [2.006, 3.444, 6.487], [3.165, 7.663, 10.377], [9.753, 10.49, 5.955], [1.272, 7.04, 8.183], [3.601, 7.558, 11.936], [5.799, 8.831, 6.028], [5.805, 3.126, 18.422], [2.869, 7.014, 6.001], [9.809, 2.771, 11.508], [7.788, 0.97, 9.078], [6.238, 1.427, 8.867], [0.658, 9.84, 6.451], [5.655, 4.172, 10.0], [2.009, 0.063, 5.897], [10.279, 6.164, 10.117], [0.725, 9.852, 8.06], [8.26, 0.704, 10.612], [9.715, 0.508, 12.792], [3.978, 0.544, 7.684], [3.627, 3.347, 6.309], [9.879, 7.136, 11.369], [0.434, 0.498, 10.415], [5.976, 8.555, 7.621], [4.214, 4.76, 5.71], [7.401, 4.099, 7.82], [4.586, 5.759, 13.841], [0.603, 7.655, 12.388], [4.077, 2.066, 10.035], [8.964, 4.187, 11.761], [1.098, 5.913, 9.299], [9.717, 1.164, 11.25], [3.011, 3.796, 14.665], [0.686, 9.516, 9.689], [4.008, 3.824, 12.124], [4.566, 9.791, 5.546], [4.319, 6.324, 6.206], [9.279, 10.595, 15.897], [2.483, 6.184, 10.13], [6.61, 4.627, 22.978], [9.198, 2.874, 24.076], [3.947, 9.876, 24.069], [2.323, 4.604, 18.895], [9.2, 9.874, 24.074], [8.051, 1.127, 24.502], [5.201, 6.375, 22.493], [2.479, 6.376, 22.689], [1.364, 4.627, 22.98], [5.459, 6.472, 20.276], [0.814, 3.121, 18.717], [10.178, 3.116, 20.435], [9.197, 6.373, 24.076], [5.241, 4.63, 24.453], [1.216, 8.079, 20.857], [1.106, 6.34, 19.01], [-0.009, 8.129, 24.442], [3.972, 8.17, 20.686], [9.505, 10.098, 18.713], [1.364, 8.127, 22.973], [4.02, 0.805, 19.633], [8.049, 4.627, 24.504], [5.679, 1.226, 16.451], [-0.01, 4.622, 24.45], [4.287, 8.829, 18.352], [9.594, 7.855, 17.456], [2.664, 7.921, 19.207], [2.246, 1.407, 18.929], [1.598, 9.797, 19.004], [6.613, 8.122, 22.974], [3.125, 2.772, 17.38], [2.476, 2.879, 22.693], [6.288, 1.098, 20.879], [5.975, 4.575, 20.826], [3.26, 3.145, 19.933], [-0.048, 2.869, 22.494], [5.194, 2.713, 20.325], [7.731, 6.373, 22.682], [6.53, 8.227, 20.851], [5.198, 2.885, 22.493], [6.614, 1.127, 22.975], [2.476, 9.878, 22.681], [0.25, 9.717, 17.131], [5.24, 1.128, 24.441], [0.042, 9.709, 20.349], [5.27, 9.788, 20.231], [8.05, 8.12, 24.502], [1.165, 4.61, 20.826], [7.726, 2.878, 22.688], [2.8, 8.13, 24.5], [6.867, 6.628, 18.928], [3.947, 2.878, 24.079], [3.744, 6.044, 19.168], [1.361, 1.126, 22.975], [3.469, 10.119, 16.233], [2.8, 1.125, 24.5], [1.614, 7.971, 17.159], [-0.051, 9.878, 22.489], [5.241, 8.127, 24.446], [7.882, 8.29, 18.626], [5.302, 9.586, 16.848], [2.8, 4.63, 24.51], [3.949, 6.377, 24.078], [10.203, 6.313, 20.492], [5.2, 9.872, 22.486], [6.559, 9.842, 18.592], [6.926, 8.111, 16.731], [9.081, 4.738, 20.583], [-0.044, 6.372, 22.496], [1.106, 9.411, 14.99], [-0.01, 1.122, 24.448], [7.723, 9.874, 22.692], [7.273, 6.683, 14.303], [9.417, 3.304, 17.368], [9.688, 5.507, 12.287], [7.385, 1.474, 14.039], [10.488, 6.501, 15.158], [0.137, 3.037, 15.884], [8.902, 2.509, 18.962], [5.952, 3.051, 16.624], [0.476, 6.452, 16.926], [9.337, 8.513, 14.184], [1.745, 4.981, 16.941], [2.234, 7.116, 14.408], [0.56, 7.836, 14.096], [1.265, 1.01, 17.143], [5.893, 5.14, 16.352], [8.586, 10.528, 14.189], [3.822, 7.574, 13.744], [4.932, 7.898, 15.426], [9.212, 8.037, 20.259], [2.228, 1.276, 14.646], [1.986, 2.706, 15.87], [0.882, 1.199, 20.669], [7.81, 3.075, 16.395], [6.28, 6.729, 15.766], [5.999, 2.255, 11.86], [7.156, 9.291, 13.685], [9.546, 5.101, 17.647]]}, "run_times": ["melt and quench of 2 cells with the learned potential PET-MAD, 64 runs (171 atoms): 3,231 to 6,951 s each on 4 vCPUs (AMD EPYC).", "r²SCAN relaxation, 127 runs (171 atoms): 97 to 907 s each on 16 vCPUs (AMD EPYC, Intel Xeon).", "HSE06 single point, 4 runs (171 atoms): 388 to 1,281 s each on 16 vCPUs (AMD EPYC, Intel Xeon)."]}